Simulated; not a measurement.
{"formula": "SrAl2Se4", "space_group": "Cccm", "property": "infrared spectrum", "method": {"name": "r²SCAN+rVV10, from the harmonic vibrations at Γ and the Born charges, with the response to a field in r²SCAN", "program": "dft", "known_error": "In our tests of r²SCAN on 200 measured infrared and Raman lines of 41 crystals, half of the frequencies were within 1.6% and nine in ten within 7%, soft ones worst, but no intensity was compared with a measurement."}, "notes": ["By symmetry, the optical modes are 5Ag + 6B1g + 5B2g + 5B3g, seen in Raman spectra alone; 3B1u + 6B2u + 6B3u, seen in infrared spectra alone; and 3Au, seen in neither.", "The lines are at their harmonic, transverse frequencies. Stability away from Γ wasn't calculated. Only some are described one by one, mostly the strongest. Intensities are areas, averaged over directions and for a mole of the formula as it's written. A relative one has the largest as 100, and is null where symmetry forbids the line. Brackets give the direction of the field that is absorbed. Only the main shares of the kinetic energy are given. A line with no motion named may still stretch bonds.", "The remaining notes are on the crystal's structure and ground state.", "The gap in r²SCAN+rVV10 is typically 20 to 30% too narrow, by our tests."], "values": {"infrared_active_lines": 15, "strongest_line_cm-1": 326, "its_intensity_km_per_mol": 711, "total_intensity_km_per_mol": 2069, "highest_polar_longitudinal_frequency_cm-1": 415, "lines": [{"frequency_cm-1": 50, "symmetry": "B3g", "relative_intensity": null, "raman_active": true, "kinetic_energy": "Sr 69%, Se 31%"}, {"frequency_cm-1": 102, "symmetry": "B2u (∥ b)", "relative_intensity": 9, "raman_active": false, "kinetic_energy": "Sr 63%, Se 31%"}, {"frequency_cm-1": 134, "symmetry": "B2u (∥ b)", "relative_intensity": 9, "raman_active": false, "kinetic_energy": "Se 82%, Sr 16%"}, {"frequency_cm-1": 142, "symmetry": "B1u (∥ c)", "relative_intensity": 14, "raman_active": false, "kinetic_energy": "Se 69%, Sr 30%"}, {"frequency_cm-1": 326, "symmetry": "B2u (∥ b)", "relative_intensity": 14, "raman_active": false, "kinetic_energy": "Al 82%, Se 18%", "motion": "stretches Al–Se"}, {"frequency_cm-1": 326, "symmetry": "B3u (∥ a)", "relative_intensity": 100, "raman_active": false, "kinetic_energy": "Al 83%, Se 17%", "motion": "stretches Al–Se"}, {"frequency_cm-1": 367, "symmetry": "B1u (∥ c)", "relative_intensity": 53, "raman_active": false, "kinetic_energy": "Al 80%, Se 20%", "motion": "stretches Al–Se"}, {"frequency_cm-1": 374, "symmetry": "B2u (∥ b)", "relative_intensity": 40, "raman_active": false, "kinetic_energy": "Al 82%, Se 18%", "motion": "stretches Al–Se"}, {"frequency_cm-1": 376, "symmetry": "B3u (∥ a)", "relative_intensity": 38, "raman_active": false, "kinetic_energy": "Al 82%, Se 18%", "motion": "stretches Al–Se"}, {"frequency_cm-1": 439, "symmetry": "B1g", "relative_intensity": null, "raman_active": true, "kinetic_energy": "Al 90%", "motion": "stretches Al–Se"}], "all_absorbing_lines_cm-1": [52, 63, 77, 102, 104, 133, 134, 142, 181, 188, 326, 326, 367, 374, 376], "their_relative_intensities": [0, 0, 5, 9, 6, 2, 9, 14, 0, 1, 14, 100, 53, 40, 38]}, "structure": {"cell": {"a": 6.202, "b": 10.926, "c": 10.961}, "sites": [["Sr", "4a", 0, 0, 0.25], ["Al", "8l", 0.001, 0.2591, 0], ["Se", "8k", 0.25, 0.25, 0.1671], ["Se", "8l", 0.2365, 0.9167, 0]], "relaxed_in": "r²SCAN+rVV10", "starting_structure": "a calculated one from the Materials Project"}, "ground_state": {"method": "r²SCAN+rVV10", "program": "dft", "energy_above_hull_meV_per_atom": 0, "magnetic_order": "none"}, "notes_on_the_results": {"notes": ["The Born charges, as means over directions and each element's atoms, are 2.56 for Sr, 2.39 for Al and −1.84 for Se."]}, "run_times": {"this_property": ["r²SCAN+rVV10 finite-difference Γ-point phonons with their ground state (14 atoms, 32 k-points): 4.5 min on 16 vCPUs (AMD EPYC).", "r²SCAN DFPT permittivity and Born charges with their ground state (14 atoms, 32 k-points, 256-point k-mesh for the field's response in a reduced basis): 3.6 min on 16 vCPUs (AMD EPYC).", "Together these used 2.2 vCPU-hours."]}}